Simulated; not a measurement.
{"formula": "Ba2AmIrO6", "space_group": "Fm-3m", "property": "magnetic ground state among collinear orders", "method": {"name": "r²SCAN", "program": "dft", "known_error": "On compounds of Ce, Yb and the actinides in our tests, it told rightly whether a magnet has a net moment or is an antiferromagnet in 29 of 41, and gave moments to 30 of 43 that have no magnetic order."}, "notes": ["The moments are spins alone, and a site's is that within a sphere whose radius is about 0.4 of its atom's shortest bond. That holds only a third to three quarters of a 4d or 5d ion's spin.", "The values with spin–orbit coupling rest on a further run, with no atom moved and the spins started along c. All the others leave it out.", "The polarisation is averaged over about 0.1 eV.", "Nearly all the compounds of Am from which the hull is built are copies of like elements' compounds, so a missing competing phase is likelier than usual.", "A partly filled 5f shell has several states in r²SCAN, and a calculation can end in one that is up to 0.1 eV per atom above the lowest, with another gap and another ranking of the magnetic orders. In our tests against measurement, r²SCAN bound trivalent americium too weakly, by about 0.8 eV for each Am atom, and tetravalent by 0.4. So it can make americium divalent where it really isn't.", "The moments on americium are the spins alone, without the orbital moment. In trivalent americium, the usual kind, the orbital moment cancels the spin, so americium may really have no moment.", "Without a U, r²SCAN can turn an insulating oxide or halide with moments into a metal.", "The magnetic orders were compared without spin–orbit coupling, which is strong on Ir, and can change which is lowest.", "r²SCAN can give a metal moments that are too large, or that the real one lacks, and can choose the wrong order."], "caution": "Some of these results are doubtful; see the notes after them.", "values": {"magnetic_order": "ferrimagnetic", "kind_of_order_is_decided_in_this_method": true, "net_moment_μB_per_formula_unit": 4.0, "magnetisation_T": 0.31, "site_moments_μB": {"Am": 4.92, "Ir": -0.63, "O": -0.12}, "spin_polarisation_at_fermi_level_percent": 100, "whole_band_gap_of_the_insulating_spin_eV": 3.37, "with_spin_orbit": {"sizes_of_spin_moments_μB": {"Am": 4.6, "Ir": 0.51}, "net_spin_moment_μB_per_formula_unit": 3.98}, "without_it_on_the_same_k_points": {"sizes_of_spin_moments_μB": {"Am": 4.92, "Ir": 0.63}, "net_spin_moment_μB_per_formula_unit": 4.0}, "list_of_orders": [{"order": "the ground state's order (spins opposed in all of the Am–Ir pairs at 4.21 Å and none of the Am–Am pairs at 5.95 Å)", "energy_meV_per_magnetic_atom": 0}, {"order": "spins opposed in 3/4 of the Am–Ir pairs at 4.21 Å and half of the Am–Am pairs at 5.95 Å", "energy_meV_per_magnetic_atom": 63}, {"order": "spins opposed in 2/3 of the Am–Ir pairs at 4.21 Å and 2/3 of the Am–Am pairs at 5.95 Å", "energy_meV_per_magnetic_atom": 78}]}, "structure": {"cell": {"a": 8.413}, "sites": [["Ba", "8c", 0.25, 0.25, 0.25], ["Am", "4a", 0, 0, 0], ["Ir", "4b", 0.5, 0.5, 0.5], ["O", "24e", 0.264, 0, 0]], "relaxed_in": "r²SCAN", "starting_structure": "a guess, made by putting other elements into another crystal's structure, with its cell estimated from like compounds, by learned potentials and a fit to DFT's volumes"}, "ground_state": {"method": "r²SCAN", "program": "dft", "energy_above_hull_meV_per_atom": 0}, "notes_on_the_results": {"notes": ["By their coarse meshes of k-points, the list's energies can be several meV off.", "Spins are opposed in all of the Am–Ir pairs at 4.21 Å and in none of the Am–Am pairs at 5.95 Å. The pairs that O bridges at over 140° are Am–O–Ir at 4.21 Å (180°), all opposed.", "This is the lowest state found from six collinear starts. The list's distances and energies, per Am or Ir atom, are from rougher runs with fewer k-points, on the structure relaxed from parallel spins. Some spins of a parallel start turned over by themselves, so there is no relaxed parallel state to compare with. The list leaves out further states, from +89 up.", "It is a half-metal, with its gap in the minority spin. r²SCAN puts the filled 5f levels of americium too high and the empty ones too low, which can close a gap, and then makes its magnetic order and spin polarisation unreliable."]}}